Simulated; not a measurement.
{"formula": "C6H12CoN8O8", "space_group": "P-1", "property": "surface energy and band edges", "of": {"face": "(0 0 1)", "termination": "O, with N (out of NH2) at 1.16 Å, N at 1.66 Å, O at 1.87 Å, C at 2.89 Å, 2 H (out of NH2) at 3.18 Å, O at 3.60 Å, N at 3.98 Å and 2 H at 4.46 Å beneath it as cut"}, "method": {"name": "r²SCAN+rVV10 on a slab", "program": "dft"}, "notes": ["The cut isn't flat, but goes round some atoms.", "The slab is bare and stoichiometric. A learned potential (PET-OMat) chose its cut and starting positions, from which r²SCAN+rVV10 relaxed it, with its middle held.", "The remaining notes are on the crystal's structure and ground state.", "Without a U, the gap in r²SCAN+rVV10 of a compound with moments on an open d shell can be several times too narrow.", "r²SCAN+rVV10 can choose the wrong magnetic order, or give one to a crystal that really has none."], "caution": "Some of these results are doubtful; see the notes after them.", "structure": {"cell": {"a": 6.598, "b": 7.004, "c": 8.261, "alpha": 108.37, "beta": 89.71, "gamma": 106.28}, "sites": [["Co", "1a", 0, 0, 0], ["C", "2i", 0.128, 0.6764, 0.11], ["C", "2i", 0.1291, 0.4805, 0.1137], ["C", "2i", 0.13, 0.1963, 0.403], ["O", "2i", 0.3028, 0.5833, 0.5344], ["O", "2i", 0.3206, 0.0825, 0.997], ["O", "2i", 0.3865, 0.5402, 0.7735], ["O", "2i", 0.4424, 0.0219, 0.6878], ["N", "2i", 0.0008, 0.3041, 0.0039], ["N", "2i", 0.0475, 0.1176, 0.2641], ["N", "2i", 0.2146, 0.2602, 0.561], ["N", "2i", 0.3045, 0.4704, 0.6246], ["H", "2i", 0.234, 0.8184, 0.1985], ["H", "2i", 0.2339, 0.4662, 0.2067], ["H", "2i", 0.3585, 0.0873, 0.6378], ["H", "2i", 0.3775, 0.0628, 0.8826], ["H", "2i", 0.3882, 0.8707, 0.6288], ["H", "2i", 0.4216, 0.1989, 0.082]], "relaxed_in": "r²SCAN+rVV10", "starting_structure": "a measured one from the Crystallography Open Database", "slab": {"atoms": 210, "thickness_A": 23.4, "surface_cell": {"a": 8.17, "b": 10.89, "gamma": 86.4}}}, "values": {"surface_energy_J_per_m2": null, "ionisation_energy_eV": null, "electron_affinity_eV": null}, "ground_state": {"method": "r²SCAN+rVV10", "program": "dft", "energy_above_hull_meV_per_atom": 386, "magnetic_order": "antiferromagnetic", "kind_of_order_is_decided_in_this_method": false}, "notes_on_the_results": {"notes": ["More than 3.5 Å below the face, neighbouring atoms move 0.5 Å against each other as the slab relaxes, so it may no longer be a piece of this crystal. So its figures are unreliable, and none is given as a value.", "The cut breaks only hydrogen bonds, 9.0 H···O (1.83 to 1.93 Å) and 4.5 H···N (1.98 Å) per nm², for the two new faces together.", "The remaining notes are on the crystal's structure and ground state.", "Its volume ends 6% smaller than in the measured structure from which it began. The calculation leaves out thermal and zero-point expansion.", "With one of its ions in another spin state, the crystal lies about as low, and the real one may be in that state. With one of its ions in another spin state, the crystal lies lower than in the state to which the values belong."], "on_the_method": {"known_error": "None applies, since it gives no value."}}, "run_times": {"this_property": ["The learned potential PET-OMat, first guess at the structure, which DFT may not use (70 atoms): 22 s on 4 vCPUs (AMD EPYC).", "The learned potential PET-OMat, screening and relaxations of candidate slabs, 8 runs: from 7 s (at most 96 atoms) to 24 min (at most 200 atoms, 9 faces) on 16 vCPUs, summing to 45 min.", "r²SCAN+rVV10 single point, 13 runs (spin-polarised): from 40 s (70 atoms, 24 k-points) to 12 min (210 atoms, 9 k-points, cell with vacuum) on 16 vCPUs (Intel Xeon), summing to 42 min.", "r²SCAN+rVV10 relaxation in a fixed cell, 8 runs (4 k-points, spin-polarised, cell with vacuum): from 3.1 min (140 atoms, 11 steps) to 27 min (210 atoms, 25 steps) on 16 vCPUs (Intel Xeon), summing to 82 min.", "r²SCAN+rVV10 single point with band energies, 5 runs (spin-polarised): from 17 s (70 atoms, 12 k-points, bands at 1 k-point) to 16 min (210 atoms, 9 k-points, bands at 20 k-points, cell with vacuum) on 16 vCPUs (Intel Xeon), summing to 38 min.", "HSE06 single point with band energies (70 atoms, 12 k-points, bands at 1 k-point, spin-polarised): 1.7 min on 32 vCPUs (Intel Xeon).", "Together these used 56 vCPU-hours.", "These runs were for 4 cuts of its faces together."]}}